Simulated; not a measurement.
{"formula": "PbSe0.486Po0.514", "space_group": "Fm-3m", "property": "random alloy", "of": {"alloy": "PbSe1-xPox", "x": 0.514}, "method": {"name": "r²SCAN+rVV10 on a special quasirandom cell of 70 atoms, at 0 K and without the entropy of mixing; the gap is HSE06's without spin–orbit coupling, self-consistent on one k-point, plus what a dense mesh adds in the end members, and with degenerate band edges averaged", "program": "The DFT code, and icet 4.0 for the arrangement", "known_error": "In our tests on 56 compounds of Tl, Pb or Bi, HSE06 without spin–orbit coupling missed the measured gap by 0.5 eV on average, and was usually too wide; in 15 alloys, mostly of tetrahedral semiconductors, its bowing was 0.2 eV off on average."}, "notes": ["The distances are means over each shared site's 6 nearest atoms.", "Nearly all the compounds of Po from which the hull is built are copies of like elements' compounds, so a missing competing phase is likelier than usual.", "Polonium has no stable isotope, so this crystal is radioactive."], "caution": "Some of these results are doubtful; see the notes after them.", "structure": {"cell": {"a": 6.403}, "sites": [["Pb", "4a", 0, 0, 0], [{"Se": 0.486, "Po": 0.514}, "4b", 0.5, 0.5, 0.5]], "relaxed_in": "r²SCAN+rVV10", "starting_structure": "one between the relaxed PbSe and PbPo, both begun in the structure of PbSe, which is a measured one from the Crystallography Open Database"}, "values": {"band_gap_eV": 0.76, "band_gap_with_spin_orbit_eV": null, "gap_type": "direct", "valence_top_at": "L", "conduction_bottom_at": "L", "bowing_at_this_x_eV": -0.32, "end_members_gaps_in_this_structure_eV": {"PbSe": 0.72, "PbPo": 0.65}, "mixing_energy_meV_per_atom": 27.1, "interaction_parameter_eV_per_shared_site": 0.217, "formation_energy_eV_per_atom": -0.47, "density_g_per_cm3": 8.93, "volume_Å3_per_atom": 32.81, "volume_above_vegards_law_percent": 0.8, "mean_nearest_neighbour_distances_Å": {"Pb–Se": 3.13, "Pb–Po": 3.28}}, "ground_state": {"method": "r²SCAN+rVV10", "program": "dft", "energy_above_hull_meV_per_atom": 27}, "notes_on_the_results": {"notes": ["Those differ slightly, which adds to the error of any difference between the runs, and can by itself fail a check.", "The gap with spin–orbit coupling has no value, since the coupling may have inverted r²SCAN+rVV10's bands, whose gap is 0.65 eV without it. Taken as it stands, the coupling's change of −0.50 eV would give 0.26 eV.", "By a learned potential, PbPo would distort in this structure and gain 2 meV per atom. Its energy and volume leave that out, while the alloy's cell was free to distort, so the mixing energy may be too low, and the departure from Vegard's law may be the distortion's.", "The structure is the supercell's average, in PbSe's symmetry, and the atoms lie up to 0.35 Å from its sites. A learned potential took the relaxation's first steps, and DFT finished it.", "The formation energy is relative to fcc Pb, trigonal Se and simple cubic Po."]}, "run_times": {"this_property": ["r²SCAN+rVV10 single point, 3 runs (2 atoms): from 3 s (6×6×6 k-mesh, spin-polarised) to 3 s (6×6×6 k-mesh) on 4 vCPUs (AMD EPYC 9R45), summing to 9 s.", "r²SCAN+rVV10 relaxation (2 atoms, 7×7×7 k-mesh, 4 steps): 10 s on 4 vCPUs (AMD EPYC 7R43).", "r²SCAN+rVV10 single point with band energies, 2 runs (2 atoms, 7×7×7 k-mesh): 3 s (bands at 73 k-points) and 3 s (bands at 3 k-points) on 4 vCPUs (Intel Xeon 6975P-C).", "r²SCAN+rVV10+SOC single point with band energies (2 atoms, 6×6×6 k-mesh, bands at 6 k-points): 4 s on 4 vCPUs (AMD EPYC 9R45).", "r²SCAN+rVV10+SOC single point with density of states (2 atoms, 13×13×13 k-mesh): 9 s on 4 vCPUs (AMD EPYC).", "The learned potential PET-MAD, first guess at the structure, which DFT may not use (2 atoms): 10 s on 4 vCPUs (AMD EPYC).", "r²SCAN+rVV10 single point, 2 runs (2 atoms): 8 s (5×5×5 k-mesh, spin-polarised) and 17 s (280 k-points) on 4 vCPUs (Intel Xeon).", "r²SCAN+rVV10 relaxation, 2 runs (2 atoms): 11 s (8×8×8 k-mesh, 6 steps) and 29 s (5×5×5 k-mesh, 10 steps) on 4 vCPUs.", "r²SCAN+rVV10 relaxation (70 atoms, 2×2×2 k-mesh, 10 steps): 61 min on 16 vCPUs (Intel Xeon).", "r²SCAN+rVV10 single point with band energies, 3 runs (2 atoms): from 3 s (7×7×7 k-mesh, bands at 72 k-points) to 9 s (35 k-points, bands at 4 k-points) on 4 vCPUs, summing to 15 s.", "r²SCAN+rVV10 single point with band energies (70 atoms, 1 k-point, bands at 4 k-points): 6.7 min on 16 vCPUs (Intel Xeon).", "The learned potential PET-MAD, relaxations of the shaken end members, with the choice of their supercell (70 atoms): 2.1 min on 4 vCPUs (AMD EPYC).", "HSE06 single point with band energies, 4 runs (2 atoms, bands at 4 k-points): from 5 s (6×6×6 k-mesh) to 17 s (35 k-points) on 16 vCPUs, summing to 46 s.", "icet and the learned potential PET-MAD, search for a special quasirandom structure, and its relaxation to start DFT from (70 atoms): 79 s on 4 vCPUs (AMD EPYC).", "r²SCAN+rVV10 single point (2 atoms, 280 k-points): 6 s on 4 vCPUs (AMD EPYC).", "r²SCAN+rVV10 single point with band energies (2 atoms, 35 k-points, bands at 4 k-points): 7 s on 4 vCPUs (Intel Xeon).", "r²SCAN+rVV10+SOC single point with band energies (2 atoms, 35 k-points, bands at 4 k-points): 11 s on 4 vCPUs (Intel Xeon).", "r²SCAN+rVV10+SOC single point with band energies (2 atoms, 35 k-points, bands at 4 k-points): 26 s on 4 vCPUs (Intel Xeon).", "r²SCAN+rVV10+SOC single point with band energies (70 atoms, 1 k-point, bands at 1 k-point): 24 min on 32 vCPUs (Intel Xeon).", "HSE06 single point with unfolded bands (70 atoms, 1 k-point, bands at 1 k-point): 35 min on 32 vCPUs (Intel Xeon).", "Together these used 50 vCPU-hours.", "Of these, the runs added for a random alloy's supercell (methods run: r²SCAN+rVV10, a learned potential, HSE06, r²SCAN+rVV10+SOC) used 50 vCPU-hours.", "A calculation may also rest on runs that weren't added for it.", "Its runs, timed or not, include those on its pure end members."]}}